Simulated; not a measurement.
{"fragment": "CCC", "formula": "C3", "face": "NiAl(110)", "about": "Part of a survey of atoms and small clusters of C, B, Si and P, some with N or O, which a precursor or co-reactant might leave in the thermal atomic layer deposition of NiAl on itself. The slab was cut from the crystal at rev-vdW-DF2's lattice (a = 2.881 Å), and is 6.2 Å thick, with its lowest 50% of atoms held and Al and Ni outermost. In rev-vdW-DF2 it had the lowest surface energy of 8 endings of 5 low-index faces that aren't polar, each in its smallest cell, at chemical potentials midway between those of the film's equilibria with its two neighbouring solids. In rev-vdW-DF2's tests of this slab with Cl, CO and an adatom, a finer k-mesh than the energies' moved an energy of adsorption by up to 0.02 eV (1.2%), a wider cell (where the site was the same) by 0.01 eV (1.1%), and more held layers by 0.04 eV (2.9%), where the percentages are of those energies' mean size.", "method": "Plane-wave PAW DFT. rev-vdW-DF2 made the structures and vibrations, from starts that learned potentials proposed, and r²SCAN+rVV10, optB88-vdW and RPBE are single points on those structures. optB88-vdW is close kin to rev-vdW-DF2, so their agreement shows little, and RPBE has no dispersion, so it binds large fragments too weakly. A star marks what is adsorbed. Each fragment is alone in its cell on a clean face, where a film that grows is crowded and rough. Energies are electronic, with no zero-point energy unless they say so. The slab is Al32Ni32, with its lowest 32 atoms held, in a cell of 0.94 nm² by 20 Å, with a dipole correction. Its k-mesh is 2×2 shifted for structures and 3×3 for energies, which are extrapolated from a Gaussian smearing of 0.2 eV. Each energy had a search for lower electronic states. rev-vdW-DF2's also tested for a magnet, and the other methods have spin only where it found one. Free molecules and solids were relaxed in rev-vdW-DF2 too, in cells and meshes of their own, and each method has one cutoff for them and the slab. Atoms count as bonded within 1.22 times the sum of their covalent radii plus 0.1 Å, and hollows of different stacking aren't told apart. Wavenumbers are with the slab held still, so by the reduced mass the stretch of a bond to one of its atoms is too low, by up to about half where that atom is much the lighter.", "search": "The learned potential PET-MAD relaxed 112 starts, which were made by docking it at random sites. It then tried 64 changes to the lowest. Another learned potential relaxed 144 more starts. DFT relaxed 4 of the proposed structures.", "known_errors": ["Against 9 binding energies of H, O and small molecules on Ru, Rh and Ir, derived from measurements, the mean absolute error was 0.33 eV (29% of the mean size) in rev-vdW-DF2, 0.49 (43%) in r²SCAN+rVV10, 0.33 (29%) in optB88-vdW and 0.29 (25%) in RPBE. In rev-vdW-DF2, all of them were too strong. RPBE's error is mostly that of NH₃ and two alkanes, which it binds too weakly or not at all. In rev-vdW-DF2, 7 differences between them of over 0.2 eV (0.61 on average) were 25% off, and 100% had the right sign. So rev-vdW-DF2 missed our pass mark (0.2 eV and 25%, with differences under 50% off and 85% right in sign). Trends between faces are barely tested. No measured case had a halogen, a precursor or a large ligand, or was on Mo or a compound.", "No measured case had B, Si, P, a bare cluster or a C–C scission, and the error in an energy of formation grows with each atom.", "A random 75 early fragments were searched again, about three times as hard and from another seed. In rev-vdW-DF2 that found a state over 0.1 eV lower (3% of a mean formation energy) in 6 of them, by at most 0.8 eV. The larger ones among them had had about 50 to 65 starts on PET-MAD, where later ones have 112."], "first_starts_that_became_something_else_on_PET-MAD": {"cyclo[CCC]*": 3}, "formation_energy_eV": {"reaction": "3 CH4(g) → CCC* + 6 H2(g)", "rev-vdW-DF2": 6.15, "r²SCAN+rVV10": 6.54, "optB88-vdW": 6.08, "RPBE": 7.1, "range": "1.02 eV, 16% of their mean size (0.46 eV without RPBE)", "signs": "agree"}, "formation_energy_per_atom_eV": {"rev-vdW-DF2": 2.05, "r²SCAN+rVV10": 2.18, "optB88-vdW": 2.03, "RPBE": 2.37}, "in_rev-vdW-DF2": {"bonded": "C to 1 Al and 2 Ni; C to 1 Al and 1 Ni; C to 2 Al and 1 Ni", "bonds_to_the_slab_Å": {"C1–Ni(s)": [1.94, 2.21], "C1–Al(s)": [1.95], "C2–Ni(s)": [2.03], "C2–Al(s)": [2.33], "C3–Al(s)": [1.97, 2.18], "C3–Ni(s)": [2.14]}, "own_bonds_Å": {"C1–C2": 1.34, "C2–C3": 1.32}, "bader_charge_e": -2.19, "bader_charges_e": {"C1": -0.79, "C2": -0.49, "C3": -0.91}, "work_function_eV": {"clean": 4.89, "with_it": 4.94}, "d_band_centre_of_the_bonded_atoms_when_clean_eV": -1.53, "largest_move_of_a_slab_atom_Å": 0.23, "wavenumbers_cm-1": "246 252 341 388 418 466 485 1218 1640", "poses_and_their_eV_above_it_on_the_structures_mesh": [["C to 1 Al and 2 Ni; C to 1 Al and 1 Ni; C to 2 Al and 1 Ni", 0.0], ["C to 1 Al and 2 Ni (×2); C to 1 Ni", 0.05], ["C to 2 Al and 1 Ni; C to 1 Al and 1 Ni; C to 2 Al and 2 Ni", 0.11]], "structure_Å": "C1 0.00 0.00 1.06; C2 -0.33 1.22 1.51; C3 -0.58 2.50 1.34; Al(s) 1.46 -0.87 0.10; Ni(s) 0.71 1.70 -0.17; Ni(s) -1.28 -0.91 -0.08; Al(s) -2.06 1.62 0.00; Al(s) -0.33 4.02 0.11"}, "run_times": ["a search for a fragment's poses with the learned potential PET-MAD (67 atoms): 226 s on 16 vCPUs (Intel Xeon).", "relaxations with a learned potential, and not DFT (67 atoms): 16 s on one shared H100.", "rev-vdW-DF2 relaxation of a slab, 5 runs (64 to 67 atoms): 23 to 122 s each on 16 vCPUs (AMD EPYC, Intel Xeon).", "rev-vdW-DF2 single point on a slab, with a search for lower electronic states, 4 runs (64 to 67 atoms): 11 to 146 s each on 16 vCPUs (AMD EPYC).", "r²SCAN+rVV10 single point on a slab, with a search for lower electronic states, 2 runs (64 to 67 atoms): 55 to 65 s each on 16 vCPUs (AMD EPYC).", "optB88-vdW single point on a slab, with a search for lower electronic states, 2 runs (64 to 67 atoms): 19 to 28 s each on 16 vCPUs (AMD EPYC).", "RPBE single point on a slab, with a search for lower electronic states, 2 runs (64 to 67 atoms): 16 to 22 s each on 16 vCPUs (AMD EPYC).", "rev-vdW-DF2 force constants of an adsorbate by finite differences in the DFT code (67 atoms): 157 s on 16 vCPUs (AMD EPYC)."]}